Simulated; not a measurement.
{"formula": "Li4TlSbO6", "space_group": "C2", "property": "electric field gradients and quadrupole couplings", "method": {"name": "r²SCAN", "program": "dft", "known_error": "In our tests on 74 crystals, 83 quadrupole couplings of various elements lay typically 10% from the measured ones, and within 25% four times in five, though small ones can be far off."}, "notes": ["The gradients are for atoms at rest. Vzz is the tensor's principal value of largest size. A coupling is the size of eQVzz/h, for the isotope's tabulated quadrupole moment Q (Stone, IAEA, INDC(NDS)-0833, 2021). A site's number counts its element's sites in the structure's order.", "Spin–orbit coupling is left out, which can move the gradients at and beside Tl and Sb. In our tests it moved some heavy elements' by next to nothing, and Bi's in Bi₂Se₃ by over half.", "We haven't compared a gradient at Tl with measurement, so the known error doesn't cover it.", "The remaining notes are on the crystal's structure and ground state.", "The gap in r²SCAN is typically 20 to 30% too narrow, by our tests."], "values": {"sites": {"Li1": {"Vzz_1e21_V_per_m2": -0.14, "asymmetry": 0.76, "isotope": "7Li", "quadrupole_coupling_size_MHz": 0.136, "highest_NQR_line_MHz": 0.074}, "Li2": {"Vzz_1e21_V_per_m2": -0.113, "asymmetry": 0.26, "isotope": "7Li", "quadrupole_coupling_size_MHz": 0.11, "highest_NQR_line_MHz": 0.055}, "Li3": {"Vzz_1e21_V_per_m2": 0.144, "asymmetry": 0.32, "isotope": "7Li", "quadrupole_coupling_size_MHz": 0.139, "highest_NQR_line_MHz": 0.071}, "Li4": {"Vzz_1e21_V_per_m2": 0.019, "asymmetry": 0.01, "isotope": "7Li", "quadrupole_coupling_size_MHz": 0.019, "highest_NQR_line_MHz": 0.009}, "Tl": {"Vzz_1e21_V_per_m2": 11.4, "asymmetry": 0.13}, "Sb": {"Vzz_1e21_V_per_m2": -0.7, "asymmetry": 0.41, "Vzz_axis": "towards a neighbouring O", "isotope": "121Sb", "quadrupole_coupling_size_MHz": 9.13, "highest_NQR_line_MHz": 2.66}, "O1": {"Vzz_1e21_V_per_m2": -6.89, "asymmetry": 0.75, "isotope": "17O", "quadrupole_coupling_size_MHz": 4.27, "highest_NQR_line_MHz": 1.18}, "O2": {"Vzz_1e21_V_per_m2": -6.8, "asymmetry": 0.79, "isotope": "17O", "quadrupole_coupling_size_MHz": 4.21, "highest_NQR_line_MHz": 1.15}, "O3": {"Vzz_1e21_V_per_m2": -6.84, "asymmetry": 0.75, "isotope": "17O", "quadrupole_coupling_size_MHz": 4.24, "highest_NQR_line_MHz": 1.17}}}, "structure": {"cell": {"a": 5.392, "b": 9.462, "c": 5.231, "beta": 109.32}, "sites": [["Li", "2a", 0, 0, 0], ["Li", "2a", 0, 0.3053, 0], ["Li", "2a", 0, 0.6738, 0], ["Li", "2b", 0, 0.8246, 0.5], ["Tl", "2b", 0, 0.4899, 0.5], ["Sb", "2b", 0, 0.158, 0.5], ["O", "4c", 0.2216, 0.0088, 0.7394], ["O", "4c", 0.2275, 0.1615, 0.2671], ["O", "4c", 0.2284, 0.3066, 0.7398]], "relaxed_in": "r²SCAN", "starting_structure": "a calculated one from the Open Quantum Materials Database"}, "ground_state": {"method": "r²SCAN", "program": "dft", "energy_above_hull_meV_per_atom": 22, "magnetic_order": "none"}, "notes_on_the_results": {"notes": ["By Löwdin's projections, Sb's p orbital along the axis of Vzz holds 0.61 electrons, and the two across it 0.62 each on average. These counts move charge from anions to cations, so they compare only between sites with like neighbours, and to about 0.03 electron. In our tests an imbalance of under 0.2 electron followed the gradient poorly."]}, "run_times": {"this_property": ["r²SCAN single point with electric field gradients (12 atoms, 288 k-points): 27 s on 4 vCPUs (Intel Xeon).", "r²SCAN single point (12 atoms, 288 k-points): 61 s on 4 vCPUs (Intel Xeon).", "Together these used 5.9 vCPU-minutes."]}}